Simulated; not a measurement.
{"formula": "Cu2MgSiTe4", "space_group": "I-42m", "property": "Seebeck coefficient against doping and temperature", "of": {"carriers": "holes"}, "method": {"name": "Boltzmann equation at a constant relaxation time, on r²SCAN's bands with spin–orbit coupling and without rVV10", "program": "The DFT code and BoltzTraP2 26.3.1", "known_error": "In our tests on 18 doped crystals with gaps under 1 eV in r²SCAN, it missed 76 measured coefficients by 24 μV/K in the median, and nine in ten by under 100."}, "notes": ["BoltzTraP2 interpolated the bands from 179 k-points that symmetry leaves distinct, and misses further points near the edges by about 1 meV.", "Each mass is that of one parabolic band with as many holes and the same conductivity or Seebeck coefficient. Those are of the holes alone, and count the undoped crystal's own among them.", "The values without an axis are for grains of all orientations side by side.", "While one sign of carrier conducts, the coefficient depends on how the relaxation time changes with energy, and not on its length. The second set of values has scattering in proportion to the density of states, which in doped crystals missed measurements by more, nearly always falling short, and sometimes had the wrong sign.", "Doping only moves the Fermi level in the static crystal's bands, which is crude at 10²¹ per cm³. Phonon drag and polarons are left out, and whether the crystal can be so doped or so heated isn't calculated.", "The remaining notes are on the crystal's structure and ground state.", "r²SCAN+rVV10 puts Cu's and Ag's filled d levels too high, so such a compound's gap is typically 0.6 to 1.1 eV too narrow, and can close.", "With spin–orbit coupling a gap in r²SCAN+rVV10 is usually too narrow, so it needn't be nearer the real one than the gap without."], "caution": "Some of these results are doubtful; see the notes after them.", "values": {"net_doping_per_cm3": [1e+18, 1e+19, 1e+20, 1e+21], "seebeck_coefficient_microvolt_per_K": {"300 K": [459, 265, 105, 38], "600 K": [562, 366, 185, 78], "900 K": [485, 433, 248, 113]}, "seebeck_coefficient_with_scattering_by_density_of_states_microvolt_per_K": {"300 K": [399, 209, 59, 6], "600 K": [492, 296, 118, 13], "900 K": [407, 351, 165, 28]}, "seebeck_coefficient_by_axis_microvolt_per_K": {"a": {"300 K": [460, 266, 105, 40], "600 K": [564, 368, 187, 82], "900 K": [461, 437, 252, 119]}, "c": {"300 K": [458, 264, 103, 34], "600 K": [558, 362, 180, 69], "900 K": [534, 426, 239, 101]}}, "conductivity_over_relaxation_time_1e18_per_ohm_m_s": {"300 K": [0.057, 0.56, 5.1, 37], "600 K": [0.05, 0.5, 4.7, 36], "900 K": [0.055, 0.44, 4.2, 33]}, "conductivity_over_relaxation_time_by_axis_1e18_per_ohm_m_s": {"a": {"300 K": [0.055, 0.54, 5.0, 38], "600 K": [0.049, 0.49, 4.6, 36], "900 K": [0.056, 0.44, 4.2, 34]}, "c": {"300 K": [0.06, 0.6, 5.4, 36], "600 K": [0.053, 0.52, 4.9, 34], "900 K": [0.054, 0.45, 4.3, 31]}}, "undoped_seebeck_coefficient_microvolt_per_K": {"600 K": -35, "900 K": 26}, "undoped_seebeck_coefficient_with_scattering_by_density_of_states_microvolt_per_K": {"600 K": -112, "900 K": -4}, "undoped_seebeck_coefficient_by_axis_microvolt_per_K": {"a": {"600 K": -126, "900 K": -47}, "c": {"600 K": 196, "900 K": 223}}, "undoped_conductivity_over_relaxation_time_1e18_per_ohm_m_s": {"600 K": 0.00098, "900 K": 0.033}, "undoped_conductivity_over_relaxation_time_by_axis_1e18_per_ohm_m_s": {"a": {"600 K": 0.0011, "900 K": 0.036}, "c": {"600 K": 0.00083, "900 K": 0.026}}, "undoped_carriers_of_each_sign_per_cm3": {"600 K": 9400000000000000.0, "900 K": 3.8e+17}, "fermi_level_below_the_valence_band_top_eV": {"300 K": [-0.07, -0.01, 0.09, 0.34], "600 K": [-0.2, -0.08, 0.06, 0.32], "900 K": [-0.36, -0.19, 0.01, 0.29]}, "conductivity_mass_in_electron_masses": {"300 K": [0.5, 0.5, 0.55, 0.76], "600 K": [0.56, 0.57, 0.6, 0.79], "900 K": [0.64, 0.64, 0.67, 0.85]}, "seebeck_mass_in_electron_masses": {"300 K": [0.77, 0.77, 0.82, 1.3], "600 K": [0.85, 0.86, 0.91, 1.3], "900 K": [0.98, 0.98, 1.0, 1.4]}, "highest_power_factor_over_relaxation_time_1e10_W_per_m_K2_s": {"300 K": 5.7, "600 K": 22, "900 K": 43}, "doping_at_that_power_factor_per_cm3": {"300 K": 7e+19, "600 K": 1e+21, "900 K": 1e+21}, "seebeck_coefficient_at_that_power_factor_microvolt_per_K": {"300 K": 128, "600 K": 78, "900 K": 113}, "with_a_coefficient_of_at_least_100_microvolt_per_K": {"highest_power_factor_over_relaxation_time_1e10_W_per_m_K2_s": {"600 K": 20}, "doping_at_that_power_factor_per_cm3": {"600 K": 5e+20}, "seebeck_coefficient_at_that_power_factor_microvolt_per_K": {"600 K": 100}}, "gap_of_these_bands_eV": 0.89}, "structure": {"cell": {"a": 6.11, "c": 11.741}, "sites": [["Cu", "4d", 0, 0.5, 0.25], ["Mg", "2a", 0, 0, 0], ["Si", "2b", 0, 0, 0.5], ["Te", "8i", 0.232, 0.232, 0.3667]], "relaxed_in": "r²SCAN+rVV10", "starting_structure": "a calculated one, made by putting other elements into a structure from the Materials Project or the Crystallography Open Database and relaxing it with the learned potential PET-OMat"}, "ground_state": {"method": "r²SCAN+rVV10", "program": "dft", "energy_above_hull_meV_per_atom": 25, "magnetic_order": "none"}, "notes_on_the_results": {"notes": ["The undoped crystal's own electrons and holes change the coefficient by 10 μV/K or more up to 10¹⁸ per cm³ at 900 K, and the second set's often at heavier doping and lower temperature too. Those values hang on the gap, and on giving electrons and holes the same relaxation time. r²SCAN usually makes a gap too narrow. HSE06 gives these bands a gap of 1.37 eV.", "The bands have a gap of 0.89 eV, against a gap of 1.04 eV without spin–orbit coupling.", "Within 0.3 eV of their top, the valence bands have maxima at Γ (one valley, shared by 2 bands).", "The undoped values hang on the gap, and the coefficient above all on the assumption that electrons and holes have the same relaxation time. At 900 K the two sets disagree even in its sign, so the bands alone don't settle it. At 600 K they hold only for a perfect crystal, since a real one's defects can outnumber so few carriers. At 300 K the gap is too wide for the sums to give them.", "The highest power factor is sought among the dopings of 10¹⁷ to 10²¹ per cm³ that give the coefficient the carriers' own sign, and leave the Fermi level within 0.5 eV of the gap. At 600 and 900 K it is still rising at one of those limits. At 600 K its coefficient is under 100 μV/K in size, so the carriers' own conduction of heat would leave a poor thermoelectric."]}, "run_times": {"this_property": ["r²SCAN single point, 2 runs (8 atoms): 13 s (75 k-points) and 15 s (200 k-points) on 4 vCPUs (Intel Xeon).", "r²SCAN single point with band energies, 2 runs (8 atoms, 75 k-points): 6 s (bands at 14 k-points) and 10 s (bands at 49 k-points) on 4 vCPUs.", "r²SCAN+SOC single point with band energies, 3 runs (8 atoms, 75 k-points): from 24 s (bands at 27 k-points) to 44 s (bands at 103 k-points) on 16 vCPUs (AMD EPYC), summing to 1.7 min.", "r²SCAN+SOC single point with band energies (8 atoms, 75 k-points, bands at 8 k-points): 30 s on 4 vCPUs (AMD EPYC).", "BoltzTraP2, band interpolation and Boltzmann transport (8 atoms, 16 bands, 179 irreducible k-points): 14 s on 4 vCPUs (AMD EPYC).", "BoltzTraP2, band interpolation and search for valleys (8 atoms, 16 bands, 179 irreducible k-points): 11 s on 4 vCPUs (AMD EPYC).", "Together these used 34 vCPU-minutes."]}}